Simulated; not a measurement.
{"formula": "Y4Ru3Cu", "space_group": "P4/mmm", "property": "electric field gradients and quadrupole couplings", "method": {"name": "r²SCAN", "program": "dft", "known_error": "In our tests on 74 crystals, 83 quadrupole couplings of various elements lay typically 10% from the measured ones, and within 25% four times in five, though small ones can be far off."}, "caution": "Some of these results are doubtful; see the notes after them.", "values": {"sites": null}, "structure": {"cell": {"a": 4.821, "c": 6.806}, "sites": [["Y", "4i", 0, 0.5, 0.2454], ["Ru", "1a", 0, 0, 0], ["Ru", "1b", 0, 0, 0.5], ["Ru", "1c", 0.5, 0.5, 0], ["Cu", "1d", 0.5, 0.5, 0.5]], "relaxed_in": "r²SCAN", "starting_structure": "a calculated one from the Alexandria database"}, "ground_state": {"method": "r²SCAN", "program": "dft", "energy_above_hull_meV_per_atom": 0, "magnetic_order": "none"}, "notes_on_the_results": {"notes": ["The gradients are for atoms at rest. Vzz is the tensor's principal value of largest size, in 10²¹ V/m², and η its asymmetry. C_Q is the size of eQVzz/h, for ⁶³Cu, which has spin 3/2 and Q = −220 mb (Stone, IAEA, INDC(NDS)-0833, 2021). A site's number counts its element's sites in the structure's order. None is given as a value, since a gradient at Cu didn't settle.", "The gradient at Cu didn't settle, since its Vzz of about +0.07 changes by 0.07 on a coarser mesh of k-points.", "Vzz at other sites: Y −2.02 (with η = 1.00, so of unsure sign), Ru1 −0.67, Ru2 −6.03, Ru3 +5.75.", "At another element's site that isn't called unsure, a coarser mesh of k-points may change the gradient by up to a quarter, or by 0.04 × 10²¹ V/m² where it is small."]}, "run_times": {"this_property": ["r²SCAN single point with electric field gradients (8 atoms, 2,592 k-points): 18 s on 16 vCPUs (AMD EPYC).", "r²SCAN single point with electric field gradients (8 atoms, 1,210 k-points): 33 s on 4 vCPUs (AMD EPYC).", "Together these used 7.0 vCPU-minutes."]}}